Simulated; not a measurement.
{"formula": "Pb2MnReO6", "space_group": "C2/m", "property": "orbital make-up of the electronic states", "method": {"name": "r²SCAN+U (U = 1.7 eV on Mn), with Löwdin's projections of the states", "program": "our DFT code", "known_error": "In our tests on eleven compounds of Cr to Ni, VASP's U, which acts on other orbitals than our DFT code's, gave the d states 1 to 9 points more of the valence edge, in one made the lowest empty state another band's, and moved the d states' centre up by up to 0.4 eV and the anion's p down by up to 0.6 in the five where those were compared, while another choice of orbitals often changes a share by 10 to 60% of itself."}, "notes": ["Our DFT code projects the states on free atoms' orbitals, made orthogonal by Löwdin's method, and our own script averages over energy, so counts and shares are approximate.", "A shell's centre is the mean energy of the middle 80% of its filled states, over all its element's atoms, and its marks are the means around their 10% and 90% points. Its count includes its share of the bonds, so a formally empty shell has one too.", "What a shell has below the lowest energy that is counted, as in the 2s bands of N, O and F, is left out, so its count can be short.", "Energies are from the Fermi level, and states are counted down to −12 eV, or −17 for Pb 6s. A shell may have gaps between its marks, so its centre is a mean and needn't be a level. Weight in a distant band can pull a mark far out, and the centre too.", "The U lowers the filled states of the shell that it acts on and raises the empty ones, so these figures depend on its size.", "Densities of states are of both spins, and are converged to about 5%, except beside narrow peaks and in dips. Those at the Fermi level are averaged over about 0.1 eV, so beside a steep edge they take in its tail.", "The rest of the states lies in shells that aren't named, such as most elements' outer s, or in no orbital, as between the atoms. Most metals' empty p shells aren't projected on, so their neighbours' counts and shares take in part of that weight.", "These states are calculated without spin–orbit coupling, which would split Pb 6p and Re 5d.", "The remaining notes are on the crystal's structure and ground state.", "The crystal's structure is within 0.1 Å of space group I4/m.", "The magnetic orders were compared without spin–orbit coupling, which is strong on Re, and can change which is lowest.", "r²SCAN+U can choose the wrong magnetic order, or give one to a crystal that really has none."], "caution": "The crystal's structure or ground state is in some doubt; see the notes after the results.", "values": {"filled_shells": {"Pb 6s": {"electrons_per_atom": 1.9, "centre_eV": -7.71, "lower_mark_eV": -9.7, "upper_mark_eV": -3.0}, "Pb 6p": {"electrons_per_atom": 0.9, "centre_eV": -5.32, "lower_mark_eV": -7.7, "upper_mark_eV": -2.0}, "Mn 3d": {"electrons_per_atom": 5.2, "centre_eV": -3.47, "lower_mark_eV": -6.2, "upper_mark_eV": -1.4}, "Re 5d": {"electrons_per_atom": 4.1, "centre_eV": -6.09, "lower_mark_eV": -8.4, "upper_mark_eV": -0.8}, "O 2p": {"electrons_per_atom": 4.9, "centre_eV": -4.77, "lower_mark_eV": -7.7, "upper_mark_eV": -2.7}}, "states_at_the_fermi_level_per_eV_per_atom": 0.25, "mean_states_per_eV_per_atom_in_ranges_from_the_fermi_level": {"−1.5 to 0 eV": 0.14, "−0.3 to 0 eV": 0.2, "0 to 0.3 eV": 0.33, "0 to 1.5 eV": 0.34}, "shares_at_the_fermi_level_percent": {"Re 5d": 53, "O 2p": 31, "Pb 6p": 10, "Mn 3d": 2, "Pb 6s": 1, "the rest": 2}, "states_at_the_fermi_level_per_eV_per_atom_of_its_element": {"Pb 6s": 0.011, "Pb 6p": 0.12, "Mn 3d": 0.05, "Re 5d": 1.32, "O 2p": 0.13}}, "structure": {"cell": {"a": 17.798, "b": 8.232, "c": 5.629, "beta": 108.42}, "sites": [["Pb", "4g", 0, 0.2493, 0], ["Pb", "8j", 0.1666, 0.2498, 0.6735], ["Mn", "2c", 0, 0, 0.5], ["Mn", "4i", 0.3333, 0, 0.8302], ["Re", "2d", 0, 0.5, 0.5], ["Re", "4i", 0.1667, 0, 0.1665], ["O", "4h", 0, 0.2652, 0.5], ["O", "4i", 0.0713, 0, 0.8874], ["O", "4i", 0.1058, 0, 0.3896], ["O", "4i", 0.2276, 0, 0.9394], ["O", "4i", 0.2618, 0, 0.4423], ["O", "4i", 0.4046, 0, 0.2217], ["O", "4i", 0.4392, 0, 0.7248], ["O", "8j", 0.1668, 0.2349, 0.1595]], "relaxed_in": "r²SCAN+U (U = 1.7 eV on Mn)", "starting_structure": "a calculated one from the Materials Project"}, "ground_state": {"method": "r²SCAN+U", "program": "our DFT code", "energy_above_hull_meV_per_atom": 18, "magnetic_order": "ferrimagnetic"}, "notes_on_the_results": {"notes": ["Within 1.5 eV of the Fermi level the density of states, per eV and atom and averaged over about 0.1 eV, is highest (0.49) at +0.60 eV. It stays above half of that from −0.03 to +1.23 eV. Within 1.5 eV of the Fermi level it is lowest (0.018) at −0.85 eV.", "The remaining notes are on the crystal's structure and ground state.", "The electrons with a U may settle in several states, and this is the lowest that a search found in this cell.", "The crystal comes out as a metal with its U, which suits insulators: a U favours moments, and an order of charges or orbitals that would open a gap can be missed."]}, "run_times": {"this_property": ["Our DFT code, r²SCAN+U single point with density of states (30 atoms, 175 k-points, 972-point k-mesh for the density of states, spin-polarised): 6.2 min on 16 vCPUs (AMD EPYC)."]}}